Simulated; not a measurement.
{"formula": "Ag2ZnSiS4", "space_group": "Pc", "property": "point defect", "of": {"defect": "interstitial H"}, "method": {"name": "r²SCAN supercell at one k-point, searched from several starting structures in PBEsol, corrected for its size, and set against HSE06's band edges", "program": "VASP 6.6.1, with our DFT code for the band edges and the permittivity, and pydefect 0.10.1 for the correction", "known_error": "Hydrogen's levels were 0.07 eV from measured ones on average in eight semiconductors; formation energies were 0.5 eV off for Schottky and Frenkel pairs, nearly all in halides, and a like calculation of neutral oxygen vacancies was 0.8 eV off."}, "notes": ["Charges from +1 to −1 were calculated, in a supercell of 64 atoms whose images lie 12.1 Å apart. There, at one mean-value k-point, away from Γ, VASP relaxed eleven defect structures with PBEsol, and then, with r²SCAN, the best at each charge that the defect held. A relaxation stops, often at its first step in the second functional, once it is predicted to gain under 4 meV more in the first or 8 meV in the second, and that gain is counted. One that runs out of steps may have up to 50 meV left. The size correction (after Kumagai and Oba) uses a static permittivity of 8.5 to 8.7 by axis.", "H₂ is taken as no richer than at 1000 K and 1 bar, and all else is at 0 K. Steam and hydrogen's other gaseous compounds are counted only as solids at 0 K, so in a crystal that hydrogen reduces easily the true formation energy is higher.", "Only its likeliest places were calculated, so a lower one may have been missed. Only the nearest neighbours are listed, so longer bonds may be left out. HSE06 often makes so wide a gap too narrow, by a few tenths of an eV or, in the widest, by over 2 eV, so levels may lie further from one edge or both than is given, and one just inside the true gap may be missed. The edges' error also passes into the formation energies of charged states, and of those with a shallow or localised carrier.", "The remaining notes are on the crystal's structure and ground state.", "r²SCAN puts Cu's and Ag's filled d levels too high, so such a compound's gap is typically 0.6 to 1.1 eV too narrow, and can close."], "values": {"host_band_gap_eV": 2.95, "stable_charges": [1, -1], "transition_levels": [{"charges": "+1/-1", "above_valence_band_eV": 1.87, "below_conduction_band_eV": 1.08}], "formation_energy_with_fermi_level_at_valence_band_top_eV": {"+1": 0.07, "0": 2.78, "-1": 3.82}, "formation_energy_with_fermi_level_in_mid_gap_eV": 1.55, "growth_for_these_energies": {"favours_the_defect": "most", "chemical_potentials_from_elements_at_0_K_eV": {"H": -0.71}, "in_equilibrium_with": ["H₂ gas at 1000 K and 1 bar"]}}, "structure": {"cell": {"a": 6.427, "b": 6.553, "c": 10.163, "beta": 128.8}, "sites": [["Ag", "2a", 0, 0.1536, 0], ["Ag", "2a", 0.234, 0.3205, 0.7475], ["Zn", "2a", 0.7418, 0.3142, 0.242], ["Si", "2a", 0.4979, 0.184, 0.4951], ["S", "2a", 0.1529, 0.1994, 0.4816], ["S", "2a", 0.4096, 0.3156, 0.2733], ["S", "2a", 0.6124, 0.1265, 0.0075], ["S", "2a", 0.8166, 0.3406, 0.7188]], "relaxed_in": "r²SCAN", "starting_structure": "a calculated one from the Materials Project"}, "ground_state": {"method": "r²SCAN", "program": "our DFT code", "energy_above_hull_meV_per_atom": 0, "magnetic_order": "none"}, "notes_on_the_results": {"notes": ["Aligned by the mean electrostatic potential, HSE06's valence-band top lies 0.52 eV below r²SCAN's, and its conduction-band bottom 0.20 eV above r²SCAN's, whose gap is 2.24 eV with the supercell's settings. Unless it is said below, a deep level stays put while those edges move, so its depth changes by that edge's shift.", "The level (+1/−1) takes more than one electron at once (negative U), and there the charge 0 lies 0.83 eV higher.", "At a charge of +1, it has 1 S at 1.37 Å, and one Ag atom has moved 0.8 Å away from it. At a charge of −1, it has 1 Si at 1.48 Å."]}, "run_times": {"this_property": ["Our DFT code, r²SCAN single point (16 atoms, 36 k-points): 14 s on 4 vCPUs (AMD EPYC).", "Our DFT code, HSE06 single point with band energies (16 atoms, 36 k-points, bands at 1 k-point): 2.1 min on 16 vCPUs (AMD EPYC).", "Our DFT code, r²SCAN single point with band energies (16 atoms, 60 k-points, bands at 4 k-points): 22 s on 4 vCPUs (AMD EPYC).", "Our DFT code, r²SCAN DFPT Γ-point phonons, permittivity and Born charges with their ground state (16 atoms, 48 k-points, further k-points of its own for the field's response): 1.8 min on 16 vCPUs (AMD EPYC).", "pydefect, finite-size charge corrections, 14 runs: 2 to 3 s each on 4 vCPUs (AMD EPYC), summing to 30 s.", "Its runs, timed or not, include those on the perfect crystal, and any on an element, but not those behind its hull of competing phases."]}}